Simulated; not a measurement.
{"formula": "CaRh6In5", "space_group": "Cmmm", "property": "electric field gradients and quadrupole couplings", "method": {"name": "r²SCAN", "program": "dft", "known_error": "In our tests on 74 crystals, 83 quadrupole couplings of various elements lay typically 10% from the measured ones, and within 25% four times in five, though small ones can be far off."}, "notes": ["The gradients are for atoms at rest. Vzz is the tensor's principal value of largest size. A coupling is the size of eQVzz/h, for the isotope's tabulated quadrupole moment Q (Stone, IAEA, INDC(NDS)-0833, 2021). A site's number counts its element's sites in the structure's order.", "Spin–orbit coupling is left out, which can move the gradients at and beside In. In our tests it moved some heavy elements' by next to nothing, and Bi's in Bi₂Se₃ by over half."], "caution": "Some of these results are doubtful; see the notes after them.", "values": {"sites": {"Ca": {"Vzz_1e21_V_per_m2": -0.15, "asymmetry": 0.38, "isotope": "43Ca", "quadrupole_coupling_size_MHz": 0.151, "highest_NQR_line_MHz": 0.032}, "Rh1": {"Vzz_1e21_V_per_m2": 1.42, "asymmetry": 0.43}, "Rh2": {"Vzz_1e21_V_per_m2": 0.96, "asymmetry": 0.49}, "In1": {"Vzz_1e21_V_per_m2": 5.18, "asymmetry": 0.81, "Vzz_axis": "along b", "isotope": "115In", "quadrupole_coupling_size_MHz": 96.7, "highest_NQR_line_MHz": 15.2}, "In2": {"Vzz_1e21_V_per_m2": 2.37, "asymmetry": 0.14, "Vzz_axis": "along c", "isotope": "115In", "quadrupole_coupling_size_MHz": 44.3, "highest_NQR_line_MHz": 7.37}, "In3": {"Vzz_1e21_V_per_m2": -1.71, "asymmetry": 0.41, "Vzz_axis": "along b", "isotope": "115In", "quadrupole_coupling_size_MHz": 32.0, "highest_NQR_line_MHz": 5.25}}}, "structure": {"cell": {"a": 4.558, "b": 13.684, "c": 6.466}, "sites": [["Ca", "2a", 0, 0, 0], ["Rh", "4l", 0, 0.5, 0.2639], ["Rh", "8n", 0, 0.172, 0.2551], ["In", "2d", 0, 0, 0.5], ["In", "4i", 0, 0.3364, 0], ["In", "4j", 0, 0.3345, 0.5]], "relaxed_in": "r²SCAN", "starting_structure": "a calculated one from the Alexandria database"}, "ground_state": {"method": "r²SCAN", "program": "dft", "energy_above_hull_meV_per_atom": 0, "magnetic_order": "none"}, "notes_on_the_results": {"notes": ["By Löwdin's projections, In1's p orbital along the axis of Vzz holds 0.66 electrons, and the two across it 0.72 each on average; In2's p orbital along the axis of Vzz holds 0.68 electrons, and the two across it 0.73 each on average; In3's p orbital along the axis of Vzz holds 0.71 electrons, and the two across it 0.70 each on average. These counts move charge from anions to cations, so they compare only between sites with like neighbours, and to about 0.03 electron. In our tests an imbalance of under 0.2 electron followed the gradient poorly.", "At Ca, Rh1 and Rh2, a coarser mesh of k-points may change the gradient by up to a quarter, or by 0.04 × 10²¹ V/m² where it is small.", "Where the asymmetry is near 1, Vzz's sign and axis say little."]}, "run_times": {"this_property": ["r²SCAN single point with electric field gradients (12 atoms, 900 k-points): 12 s on 16 vCPUs (AMD EPYC).", "r²SCAN single point with electric field gradients (12 atoms, 432 k-points): 31 s on 4 vCPUs (AMD EPYC).", "r²SCAN single point (12 atoms, 432 k-points): 53 s on 4 vCPUs (AMD EPYC).", "Together these used 8.8 vCPU-minutes."]}}